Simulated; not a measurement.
{"formula": "Ca2Al2O5", "space_group": "Fmmm", "property": "point defect", "of": {"defect": "Ca vacancy"}, "method": {"name": "HSE06 supercell at one k-point, with the atoms held where r²SCAN left them after a search in PBEsol, and corrected for its size", "program": "VASP 6.6.1, with our DFT code for the band gap and the permittivities, and pydefect 0.10.1 for the correction", "known_error": "This sort of defect wasn't checked systematically, but donors' levels deeper than 0.1 eV were 0.3 eV from measured ones on average, and anion vacancies' 0.5 eV; it binds localised holes less deeply than our study in r²SCAN, by up to 2 eV in the widest gaps."}, "notes": ["Charges from +2 to −2 were calculated, in a supercell of 90 atoms whose images lie 11.0 Å apart. There, at one mean-value k-point, away from Γ, VASP relaxed 38 defect structures with PBEsol, and then, with r²SCAN, the best at each charge that the defect held. A relaxation stops, often at its first step in the second functional, once it is predicted to gain under 4 meV more in the first or 8 meV in the second, and that gain is counted. One that runs out of steps may have up to 50 meV left. The size correction (after Kumagai and Oba) uses a static permittivity of 9.8 to 11.7 by axis.", "Only the nearest neighbours are listed, so longer bonds may be left out.", "The remaining notes are on the crystal's structure and ground state.", "The crystal lies 28 meV per atom above another structure of this formula, a measured one (COD 9002389) in space group Ima2.", "The gap in r²SCAN is typically 20 to 30% too narrow, by our tests."], "caution": "Some of these results are doubtful; see the notes after them.", "structure": {"cell": {"a": 7.439, "b": 7.616, "c": 14.447}, "sites": [["Ca", "16m", 0, 0.227, 0.1437], ["Al", "8d", 0.25, 0, 0.25], ["Al", "8g", 0.3232, 0, 0], ["O", "8f", 0.25, 0.25, 0.25], ["O", "8h", 0, 0.3356, 0], ["O", "8i", 0, 0, 0.2619], ["O", "16n", 0.2185, 0, 0.1082]], "relaxed_in": "r²SCAN", "starting_structure": "a calculated one from the Alexandria database"}, "values": {"host_band_gap_eV": 5.16, "stable_charges": null, "transition_levels": [{"charges": "+2/+1", "above_valence_band_eV": null, "below_conduction_band_eV": null}, {"charges": "+1/-1", "above_valence_band_eV": null, "below_conduction_band_eV": null}, {"charges": "-1/-2", "above_valence_band_eV": 0.74, "below_conduction_band_eV": 4.42}]}, "ground_state": {"method": "r²SCAN", "program": "our DFT code", "energy_above_hull_meV_per_atom": 28, "magnetic_order": "none"}, "notes_on_the_results": {"notes": ["VASP then ran HSE06 on three of the defect's structures and on the perfect cell, with the atoms held. Those are the states that were stable in r²SCAN or might become so. The valence-band top is the perfect cell's highest level, moved by r²SCAN's step from its k-point to the true top, and the gap of 5.2 eV is HSE06's by our DFT code.", "A hybrid can put a charge's structures and spins in another order than r²SCAN does, and tends to favour bonds between anions. So any other one that r²SCAN had relaxed was to be repeated too, if by r²SCAN's differences of energy it would come within 0.2 eV of being stable in HSE06, within 0.5 eV at a charge that HSE06 hadn't yet run, or within 0.8 eV where it has more such bonds than r²SCAN's choice. That added two runs, at a charge of +2 and 0. By those, the charge of +2 comes out stable too.", "As the Fermi level rises through the gap, the defect's charge seems to go from +2 to +1, then −1, then −2. (+1/−1) isn't settled: at a charge of 0, a further hole may well be held like the one before it, but this method can't show by how much. The charge of +1 may not be stable at all, since the state at a charge of 0 may lie lower. (−1/−2) lies 0.74 eV above the valence-band top and 4.42 eV below the conduction-band bottom.", "At a charge of −2, its 7 nearest O (at first 2.23 to 2.49 Å away) move by up to 0.3 Å outwards and 0.1 Å inwards. At a charge of −1, with one unpaired electron and 58% of the atoms' spin on one O, its 7 nearest O (at first 2.23 to 2.49 Å away) move by up to 0.3 Å outwards and 0.1 Å inwards. At a charge of +1, with one unpaired electron and 80% of the atoms' spin on two O, one O atom nearby moves 1.8 Å, and then has 1 O at 1.37 Å. At a charge of +2, one O atom nearby moves 2.0 Å towards the site, and then has 2 O at 1.47 Å.", "At a charge of +1, HSE06 leaves a force of 1.4 eV/Å, net of any in the perfect cell, on an atom, so that state might gain up to some tenths of an eV by relaxing. With self-interaction taken out, the study in r²SCAN traps a hole 1.40 eV from the valence-band top, at a charge of −1. Methods can differ by half an eV or more on such a carrier, even on one structure.", "At a charge of 0 or above, the vacancy's holes can bond the anions around it in many ways. So further starting structures brought those anions together, or moved one towards the empty site. The most promising new structures, if any, were also relaxed in r²SCAN, and count where it finds them clearly lower. A still lower one isn't ruled out. That near the valence-band top, and at so high a charge, (+2/+1) may not lie in the gap at all, given the error of the correction for the cell's size.", "The study in r²SCAN has these doubts, which the hybrid hasn't tested. With the Fermi level at the valence-band top, Al on Ca's site and a distant vacancy of Al together cost 1.4 eV less, so there this vacancy may turn into such a pair.", "HSE06 often makes so wide a gap too narrow, by a few tenths of an eV or, in the widest, by over 2 eV, so levels may lie further from one edge or both than is given, and one just inside the true gap may be missed.", "Separate calculations, on this crystal or similar ones, suggest that, at a charge of +2 or +1, the vacancy may have a lower structure than this search found, in which an atom of another element has left its own site for the empty one. So the values that this is estimated to change most aren't given, and others may be off by some tenths of an eV. The other values and notes are for the structures that were found, which may persist behind a barrier that wasn't calculated."]}, "run_times": {"this_property": ["Our DFT code, r²SCAN single point (18 atoms, 45 k-points): 8 s on 4 vCPUs (AMD EPYC).", "Our DFT code, HSE06 single point (18 atoms, 32 k-points): 25 s on 16 vCPUs (AMD EPYC).", "Our DFT code, r²SCAN single point with band energies (18 atoms, 96 k-points, bands at 4 k-points): 15 s on 4 vCPUs (AMD EPYC).", "Our DFT code, r²SCAN DFPT Γ-point phonons, permittivity and Born charges with their ground state (18 atoms, 45 k-points, further k-points of its own for the field's response): 24 s on 16 vCPUs (AMD EPYC).", "pydefect, finite-size charge corrections, 43 runs: 2 to 5 s each on 4 vCPUs, summing to 1.8 min.", "Its runs, timed or not, include those on the perfect crystal, and the semilocal search for the defect's structures."]}}